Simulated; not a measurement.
{"property": "core-level binding energies and their shifts (XPS)", "surface": "bare Mo(110)", "series": ["Core levels after adsorption of compounds of Hf on bare Mo(110), changing the ligands", "Core levels after adsorption of Hf(MeCp)2Me(OMe) on the close-packed faces of bare metals, changing the metal", "Core levels after adsorption of Hf(MeCp)2Me(OMe) on the metals, nitrides and oxides that meet in selective deposition, changing the surface"], "slab": "The slab was cut from the bulk crystal, with 4 atomic layers. The lowest 2 are held at the bulk's places. Its pattern was then repeated in a wider cell. Here its cell has 88 Mo, Hf, 14 C, 20 H and O in all, on 1.54 nm², which makes 0.65 of the added species per nm².", "definition": "A binding energy is the energy that takes one electron out of that atom's core shell, with the other electrons relaxed and the nuclei held, as in the main line of an X-ray photoelectron spectrum (XPS). It counts from the Fermi level. For a shift from a gas, the clean face's work function is added. A shift is this line less the other, so that a positive one is a higher binding energy. Its initial-state part is the change in the depth of the shell's Kohn–Sham level without a hole, and its final-state part is the rest, which is negative where the hole is better screened. Satellites, multiplets and vibrations are left out.", "method": "Plane-wave PAW DFT in VASP 6.6.1, in r²SCAN, RPBE and PBEsol, all on that one structure, with a cutoff of 450 eV, real-space projectors, Gaussian smearing of 0.15 eV, a shifted 3×3 mesh, and the Coulomb kernel cut off across the vacuum. The PAW files are Mo_sv, Hf_sv_GW, C, H and O. Each energy is the difference of two self-consistent total energies, with and without the hole (ΔSCF). The hole is spherical and has no spin, and the rest of the core is frozen. The runs have no spin. The electron goes to the Fermi level. Our own classical correction, for a charge and its mirror image with the calculated dipole, takes out the repulsion of the hole's periodic images. Charges are Bader's, from critic2, and count the hole's own. They're only a rough guide to a shift, since a hole makes its atom's basin swell, and the border between two atoms of one element moves easily. So a species' gain of Bader electrons overstates what the hole draws from the slab, most of all where its atom is bonded to the surface. A bond here is a distance within about 0.4 Å of the sum of two covalent radii.", "scale": "The calculation gives only differences, so each functional is made to match one measured line of each element, which no shift depends on: Hf 4f7/2 at 14.2 eV from the Fermi level in hafnium (as given by the X-Ray Data Booklet); O 1s at 539.9 eV in H2O gas (as given by Ozaki et al., 2016); C 1s at 290.84 eV in CH4 gas (as given by Wang and Chong, 2025); Mo 3d5/2 at 227.9 eV from the Fermi level in molybdenum (as given by the X-Ray Data Booklet).", "known_errors": "Our lab check was on faces of metals, clean and with atoms or small molecules. r²SCAN missed 19 measured shifts of the substrate's own top atoms by 0.07 eV on average, or 20% of their mean size (RPBE by 0.06 eV and PBEsol by 0.06 eV), and by 0.1 at most, and had the right sign in 15 of the 15 of 0.2 eV or more. It missed 34 binding energies by 0.20 eV on average, or 0.05% (RPBE by 0.26 eV and PBEsol by 0.27 eV), and by 0.7 at most. In a change of those from one species or surface to another it missed by 0.29 eV, or 23% of the changes' mean size. That met our own marks. It had no case like this one, with such a species on this sort of substrate, so these values' errors may be larger. A transition metal's own line in a compound is less sure: r²SCAN missed 6 measured shifts of Ti, Cr, Fe and Co between gases by 0.45 eV on average, or 18% (HSE06 by 0.30 eV). The scale of Hf is set in a metallic crystal, and carries over to other materials less well. On such scales r²SCAN's binding energies of gases were off from measurements by -0.1 to +0.1 eV for Sn, -1.2 to -0.3 eV for Ti, -1.1 to -0.3 eV for Cr, +0.3 to +0.4 eV for Fe and +0.2 to +0.9 eV for Co (at most 0.3%), and no other element was tested. A distance between such a line and another element's has that error too, and shifts between like compounds should be surer. On the molecules by which we chose the PAW files, r²SCAN's shifts differed on average from those of all-electron PySCF, whose whole core relaxes, by 0.04 eV for Hf (2%; 3 molecules; 0.25 eV in the final-state part alone), 0.03 eV for O (2%; 8 molecules; 0.05 eV in the final-state part alone), 0.05 eV for C (1%; 10 molecules; 0.03 eV in the final-state part alone) and 0.17 eV for Mo (3%; 4 molecules; 0.04 eV in the final-state part alone). In tests on Al, Cu or Ru, a line moved by 0.02 eV on average and 0.07 at most with the holes twice as far apart, at the same coverage (6 holes, in PBEsol); by 0.01 eV on average and 0.02 at most with a finer k-mesh (6 holes, in PBEsol); by 0.04 eV on average and 0.14 at most with a cutoff of 600 eV and exact projectors (6 holes, in r²SCAN). At the top of a tall species the holes' distance moved one by 0.11 eV. No thicker slab of a metal was tested. No shift of a surface species from a free molecule was checked against measurements, and such a one also has the error of the face's vacuum level. The lines are for this coverage, and include the field of the species in the other cells. In three PBEsol tests outside metals, a quarter of the coverage moved a line by 0.14 to 0.37 eV, or 14 to 27% of the species' change to the vacuum level. A line also depends on its structure: bonds 0.02 Å shorter moved one molecule's Hf 4f by 0.22 eV.", "doubts_on_the_structure": ["It counts as whole, but has 1 Hf–C bond stretched by over 18%, and so has gone part of the way to a reaction."], "substrate": {"about": "Its own lines are of a hole in a supercell of 64 atoms of the bulk crystal, at the slab's calculated lattice. The scales' crystals have lattices of their own, so even a pure metal's line can differ a little from the one that sets its scale.", "binding_energy_eV": {"Mo 3d5/2": {"r²SCAN": 227.9, "RPBE": 227.9, "PBEsol": 227.9}}, "clean_face's_work_function_eV": {"r²SCAN": 4.63, "RPBE": 4.45, "PBEsol": 4.74}, "work_function_with_the_species_in_r²SCAN_eV": 3.1}, "lines": [{"line": "Hf 4f7/2", "atom": "Hf1", "which_is": "Hf in Hf(MeCp)2Me(OMe), bonded to O, H and 11 C, and to Mo of the surface", "atoms_like_it_with_itself": 1, "bond_lengths_ang": {"O": [2.08], "H": [2.22], "C": "2.49 to 2.74", "surface Mo": [3.02]}, "height_over_the_clean_face's_outermost_heavy_atom_ang": 3.0, "binding_energy_eV": {"r²SCAN": 16.36, "RPBE": 16.2, "PBEsol": 16.1}, "shifts": [{"from": "free Hf(MeCp)2Me(OMe)'s Hf bonded to O and 11 C", "eV": {"r²SCAN": 0.16, "RPBE": 0.02, "PBEsol": 0.23}, "initial-state_part_in_r²SCAN_eV": 2.53, "final-state_part_in_r²SCAN_eV": -2.37}], "in_r²SCAN": {"bader_charge_without_and_with_the_hole_e": [2.0, 1.68], "species'_gain_of_bader_electrons_with_the_hole": 1.03, "correction_for_the_hole's_images_already_included_eV": 0.0}}, {"line": "O 1s", "atom": "O2", "which_is": "O in Hf(MeCp)2Me(OMe), bonded to C and Hf, and to Mo of the surface", "atoms_like_it_with_itself": 1, "bond_lengths_ang": {"C": [1.42], "Hf": [2.08], "surface Mo": [2.16]}, "height_over_the_clean_face's_outermost_heavy_atom_ang": 2.3, "binding_energy_eV": {"r²SCAN": 532.14, "RPBE": 532.09, "PBEsol": 532.25}, "shifts": [{"from": "free Hf(MeCp)2Me(OMe)'s O bonded to C and Hf", "eV": {"r²SCAN": 0.33, "RPBE": 0.19, "PBEsol": 0.38}, "initial-state_part_in_r²SCAN_eV": 2.57, "final-state_part_in_r²SCAN_eV": -2.24}], "in_r²SCAN": {"bader_charge_without_and_with_the_hole_e": [-1.23, -0.76], "species'_gain_of_bader_electrons_with_the_hole": 0.6, "correction_for_the_hole's_images_already_included_eV": -0.01}}, {"line": "C 1s", "atom": "C3", "which_is": "C in Hf(MeCp)2Me(OMe), bonded to 3 H and Hf, and to 3 Mo of the surface", "atoms_like_it_with_itself": 1, "bond_lengths_ang": {"H": [1.12, 1.16, 1.16], "Hf": [2.74], "surface Mo": [2.33, 2.34, 2.46]}, "height_over_the_clean_face's_outermost_heavy_atom_ang": 1.8, "binding_energy_eV": {"r²SCAN": 284.91, "RPBE": 284.95, "PBEsol": 285.03}, "shifts": [{"from": "free Hf(MeCp)2Me(OMe)'s C bonded to 3 H and Hf", "eV": {"r²SCAN": 1.37, "RPBE": 1.23, "PBEsol": 1.46}, "initial-state_part_in_r²SCAN_eV": 4.17, "final-state_part_in_r²SCAN_eV": -2.8}], "in_r²SCAN": {"bader_charge_without_and_with_the_hole_e": [-0.61, -1.22], "species'_gain_of_bader_electrons_with_the_hole": 0.74, "correction_for_the_hole's_images_already_included_eV": 0.0}}, {"line": "C 1s", "atom": "C4", "which_is": "C in Hf(MeCp)2Me(OMe), bonded to H, 2 C and Hf, and to Mo of the surface", "atoms_like_it_with_itself": 1, "bond_lengths_ang": {"H": [1.14], "C": [1.43, 1.43], "Hf": [2.49], "surface Mo": [2.52]}, "height_over_the_clean_face's_outermost_heavy_atom_ang": 2.6, "binding_energy_eV": {"r²SCAN": 284.74, "RPBE": 284.73, "PBEsol": 284.82}, "shifts": [{"from": "free Hf(MeCp)2Me(OMe)'s C bonded to H, 2 C and Hf (the mean of 4 such atoms, at 289.76 eV in r²SCAN, which lie from 289.61 to 289.86)", "eV": {"RPBE": -0.51, "PBEsol": -0.3}, "initial-state_part_in_r²SCAN_eV": 1.97, "final-state_part_in_r²SCAN_eV": -2.36}], "in_r²SCAN": {"bader_charge_without_and_with_the_hole_e": [-0.38, -1.29], "species'_gain_of_bader_electrons_with_the_hole": 0.71, "correction_for_the_hole's_images_already_included_eV": -0.01}}, {"line": "C 1s", "atom": "C5", "which_is": "C in Hf(MeCp)2Me(OMe), bonded to 3 H and O", "atoms_like_it_with_itself": 1, "bond_lengths_ang": {"H": [1.09, 1.09, 1.1], "O": [1.42]}, "height_over_the_clean_face's_outermost_heavy_atom_ang": 3.1, "binding_energy_eV": {"r²SCAN": 286.5, "RPBE": 286.39, "PBEsol": 286.34}, "shifts": [{"from": "free Hf(MeCp)2Me(OMe)'s C bonded to 3 H and O", "eV": {"r²SCAN": -0.6, "RPBE": -0.78, "PBEsol": -0.62}, "initial-state_part_in_r²SCAN_eV": 1.79, "final-state_part_in_r²SCAN_eV": -2.39}], "in_r²SCAN": {"bader_charge_without_and_with_the_hole_e": [0.48, -0.6], "species'_gain_of_bader_electrons_with_the_hole": 0.59, "correction_for_the_hole's_images_already_included_eV": -0.01}}, {"line": "C 1s", "atom": "C6", "which_is": "C in Hf(MeCp)2Me(OMe), bonded to 3 C and Hf", "atoms_like_it_with_itself": 2, "bond_lengths_ang": {"C": [1.41, 1.42, 1.48], "Hf": [2.61]}, "height_over_the_clean_face's_outermost_heavy_atom_ang": 3.6, "binding_energy_eV": {"r²SCAN": 285.07, "RPBE": 285.0, "PBEsol": 285.1}, "shifts": [{"from": "free Hf(MeCp)2Me(OMe)'s C bonded to 3 C and Hf", "eV": {"r²SCAN": -0.3, "RPBE": -0.46, "PBEsol": -0.28}, "initial-state_part_in_r²SCAN_eV": 1.72, "final-state_part_in_r²SCAN_eV": -2.02}], "in_r²SCAN": {"bader_charge_without_and_with_the_hole_e": [-0.1, -1.27], "species'_gain_of_bader_electrons_with_the_hole": 0.75, "range_of_the_like_atoms'_initial-state_shifts_from_this_one_eV": [0.0, 0.19], "correction_for_the_hole's_images_already_included_eV": -0.02}}, {"line": "C 1s", "atom": "C7", "which_is": "C in Hf(MeCp)2Me(OMe), bonded to H, 2 C and Hf", "atoms_like_it_with_itself": 7, "bond_lengths_ang": {"H": [1.08], "C": [1.39, 1.43], "Hf": [2.55]}, "height_over_the_clean_face's_outermost_heavy_atom_ang": 3.5, "binding_energy_eV": {"r²SCAN": 284.77, "RPBE": 284.71, "PBEsol": 284.8}, "shifts": [{"from": "free Hf(MeCp)2Me(OMe)'s C bonded to H, 2 C and Hf (the weighted mean of 8 such atoms, at 289.81 eV in r²SCAN, which lie from 289.61 to 289.94)", "eV": {"r²SCAN": -0.41, "RPBE": -0.57, "PBEsol": -0.36}, "initial-state_part_in_r²SCAN_eV": 1.82, "final-state_part_in_r²SCAN_eV": -2.23}], "in_r²SCAN": {"bader_charge_without_and_with_the_hole_e": [-0.2, -1.32], "species'_gain_of_bader_electrons_with_the_hole": 0.8, "range_of_the_like_atoms'_initial-state_shifts_from_this_one_eV": [-0.16, 0.13], "correction_for_the_hole's_images_already_included_eV": -0.01}}, {"line": "C 1s", "atom": "C8", "which_is": "C in Hf(MeCp)2Me(OMe), bonded to 3 H and C", "atoms_like_it_with_itself": 2, "bond_lengths_ang": {"H": [1.09, 1.09, 1.11], "C": [1.48]}, "height_over_the_clean_face's_outermost_heavy_atom_ang": 3.0, "binding_energy_eV": {"r²SCAN": 285.12, "RPBE": 285.06, "PBEsol": 285.01}, "shifts": [{"from": "free Hf(MeCp)2Me(OMe)'s C bonded to 3 H and C", "eV": {"r²SCAN": -0.74, "RPBE": -0.92, "PBEsol": -0.74}, "initial-state_part_in_r²SCAN_eV": 1.73, "final-state_part_in_r²SCAN_eV": -2.47}], "in_r²SCAN": {"bader_charge_without_and_with_the_hole_e": [0.04, -1.15], "species'_gain_of_bader_electrons_with_the_hole": 0.56, "correction_for_the_hole's_images_already_included_eV": -0.01}}, {"line": "Mo 3d5/2", "atom": "Mo9", "which_is": "surface Mo bonded to H and 10 Mo, and to C of the species", "atoms_like_it_with_itself": 3, "bond_lengths_ang": {"H": [1.96], "Mo": "2.64 to 3.15", "species C": [2.46]}, "height_over_the_clean_face's_outermost_heavy_atom_ang": 0.0, "binding_energy_eV": {"r²SCAN": 227.66, "RPBE": 227.66, "PBEsol": 227.66}, "shifts": [{"from": "the substrate's own line", "eV": {"r²SCAN": -0.23, "RPBE": -0.24, "PBEsol": -0.23}, "initial-state_part_in_r²SCAN_eV": -0.09, "final-state_part_in_r²SCAN_eV": -0.14}], "in_r²SCAN": {"bader_charge_without_and_with_the_hole_e": [0.1, -0.34], "range_of_the_like_atoms'_initial-state_shifts_from_this_one_eV": [-0.01, 0.14], "correction_for_the_hole's_images_already_included_eV": 0.0}}, {"line": "Mo 3d5/2", "atom": "Mo10", "which_is": "surface Mo bonded to 10 Mo, and to C and Hf of the species", "atoms_like_it_with_itself": 1, "bond_lengths_ang": {"Mo": "2.69 to 3.26", "species C": [2.33], "species Hf": [3.02]}, "height_over_the_clean_face's_outermost_heavy_atom_ang": 0.1, "binding_energy_eV": {"r²SCAN": 227.71, "RPBE": 227.7, "PBEsol": 227.7}, "shifts": [{"from": "the substrate's own line", "eV": {"r²SCAN": -0.19, "RPBE": -0.19, "PBEsol": -0.19}, "initial-state_part_in_r²SCAN_eV": -0.1, "final-state_part_in_r²SCAN_eV": -0.09}], "in_r²SCAN": {"bader_charge_without_and_with_the_hole_e": [0.03, -0.43], "correction_for_the_hole's_images_already_included_eV": 0.0}}, {"line": "Mo 3d5/2", "atom": "Mo11", "which_is": "surface Mo bonded to 10 Mo, and to O of the species", "atoms_like_it_with_itself": 1, "bond_lengths_ang": {"Mo": "2.71 to 3.20", "species O": [2.16]}, "height_over_the_clean_face's_outermost_heavy_atom_ang": 0.2, "binding_energy_eV": {"r²SCAN": 228.02, "RPBE": 227.98, "PBEsol": 227.99}, "shifts": [{"from": "the substrate's own line", "eV": {"r²SCAN": 0.13, "RPBE": 0.09, "PBEsol": 0.1}, "initial-state_part_in_r²SCAN_eV": 0.27, "final-state_part_in_r²SCAN_eV": -0.14}], "in_r²SCAN": {"bader_charge_without_and_with_the_hole_e": [0.25, -0.19], "correction_for_the_hole's_images_already_included_eV": 0.0}}], "agreement_of_the_functionals": {"shifts_whose_sign_they_agree_on": 9, "shifts_whose_sign_they_disagree_on": 0, "other_shifts_within_0.1_eV_of_zero_in_one_or_more": 2, "their_mean_span": "0.15 eV, or 33% of the shifts' mean size"}, "clean_face's_top_atoms'_binding_energies_in_r²SCAN_eV": ["Mo bonded to 10 Mo, 0.0 Å deep: 227.71", "Mo bonded to 14 Mo, 2.1 Å deep: 228.03"], "structure": {"about": "In Å, with z along the outward normal. The atoms with lines are numbered, and the rest of the species and the slab's nearest atoms follow.", "cell_ang": [[12.963, 0.0, 0.0], [-6.1, 11.862, 0.0], [0.0, 0.0, 23.0]], "atoms": ["Hf1 0.00 0.00 0.00", "O2 0.19 -1.98 -0.63", "C3 0.04 2.47 -1.20", "C4 -2.46 0.12 -0.33", "C5 0.34 -3.19 0.09", "C6 2.47 -0.51 0.66", "C7 -2.17 1.23 0.52", "C8 -2.73 -2.43 0.06", "Mo9 -1.62 2.98 -2.96", "Mo10 0.57 0.89 -2.83", "Mo11 0.30 -1.83 -2.78", "C -1.80 -0.68 1.70", "C -2.32 -1.06 0.45", "C -1.74 0.74 1.75", "H -1.56 -1.35 2.51", "H -2.12 -2.84 -0.78", "H -3.78 -2.45 -0.25", "H -2.60 -3.15 0.87", "H -3.24 0.24 -1.16", "H -2.29 2.27 0.24", "H -1.44 1.34 2.59", "C 1.67 -0.86 1.78", "C 3.30 -1.43 -0.14", "C 2.34 0.89 0.47", "C 1.49 1.40 1.49", "C 1.10 0.31 2.31", "H 1.57 -1.85 2.19", "H 3.80 -2.19 0.46", "H 4.07 -0.88 -0.69", "H 2.68 -2.02 -0.86", "H 2.87 1.48 -0.26", "H 1.26 2.44 1.66", "H 0.48 0.36 3.19", "H 0.80 3.33 -1.02", "H -0.97 3.04 -1.10", "H 0.05 2.21 -0.11", "H 1.39 -3.47 0.16", "H -0.20 -4.00 -0.43", "H -0.09 -3.09 1.09", "Mo 1.14 3.58 -2.94", "Mo -2.07 0.27 -2.82", "Mo 2.97 -1.32 -2.94", "Mo -2.41 -2.43 -2.98", "Mo -4.72 -0.25 -3.01", "Mo -0.09 -4.58 -2.98", "Mo -0.48 1.90 -5.09", "Mo -2.78 4.08 -5.12", "Mo -4.29 2.46 -2.96", "Mo -1.22 5.69 -2.97", "Mo -0.84 -0.77 -5.07", "Mo 3.35 1.39 -2.98", "Mo -7.32 -0.78 -2.99", "Mo 1.43 -2.93 -5.09", "Mo 1.80 -0.27 -5.09", "Mo 2.60 -4.05 -2.99", "Mo -3.14 1.38 -5.10", "Mo 1.79 8.90 -2.99", "Mo -0.10 4.60 -5.10", "Mo -3.90 5.14 -2.97", "Mo 2.18 2.44 -5.09", "Mo -1.22 -3.46 -5.08", "Mo 4.10 6.73 -2.98", "Mo 1.44 6.23 -2.94"]}, "run_times": ["the ground state of a slab in VASP, in PBEsol and then RPBE and then r²SCAN (124 atoms): 5,512 s on 16 vCPUs (Intel Xeon).", "a core hole of a slab in VASP, in PBEsol and then RPBE and then r²SCAN, 11 runs (124 atoms): 6,583 to 12,528 s each on 16 vCPUs (AMD EPYC, Intel Xeon)."]}